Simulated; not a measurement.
{"title": "Cu dissolved in Ta₂N", "series": ["Cu in conducting nitrides, between the sites", "Cu in conducting nitrides, on a metal's site", "Cu in conducting nitrides, on a non-metal's site", "Guests in Ta₂N, between the sites", "Guests in Ta₂N, on the N site", "Guests in Ta₂N, on the Ta site"], "method": "Plane-wave PAW DFT in our DFT code, in a neutral periodic cell of the ideal crystal, of fixed size, at 0 K, with no zero-point energy or spin–orbit coupling. The learned potential PET-OMat-S 1.0 proposed starting structures, and gives none of the values. r²SCAN relaxed them with quicker settings: a 2×2×2 k-mesh, a smearing of 0.2 eV, coarser grids, larger cores for a host's late metals, and plane waves that fade out around 390 eV. r²SCAN's energies are single points at those structures, on a 6×6×6 mesh (interpolated from a coarser one) with that cutoff at 510 eV and a search for lower electronic and magnetic states, and are extrapolated from a smearing of 0.1 eV to none. PBEsol, RPBE and optB86b-vdW gave single points on the coarse mesh, with spin only where r²SCAN has moments and with those structures stretched to each one's own lattice, and take r²SCAN's correction for the mesh. Tantalum has 13 valence electrons.", "definitions": "A solution energy is that of putting one guest atom in the crystal, and is positive where that costs energy. The guest comes from face-centred cubic Cu. A removed host atom goes to a reservoir at either of two limits. Each is where the host meets that pure element (body-centred cubic Ta; N₂ gas) or, if that comes first, where the other element's vacancies cost nothing. Each method has its own limits, which are named as in r²SCAN. These are outer bounds, which ignore antisites, the host's other compounds and any that the guest would form. A relaxation volume is by how much the defect would swell the crystal at a fixed shape (which the bulk modulus also assumes), from the cell's pressure. The strain energy is roughly what that swelling would take off the solution energy, and hasn't been taken off. A route's highest saddle includes the making of any vacancy, and so is its activation energy in equilibrium, along its easiest direction. Routes and sites that aren't listed aren't compared, and may be lower.", "known_errors": "These solution energies haven't been checked against measurements. Interstitials' barriers in compounds haven't been checked against measurements. In compounds, activation energies were on average 51% off the measured ones, and 9 of 10 were too high. That misses our mark for the values. In tests, a final mesh 1.6 times as dense moved 9 solution energies by 0.03 eV on average (0.9% of their size, and 0.06 eV at most). Cells of twice the size moved 15 solution energies by 0.05 eV on average (1.4% of their size, and 0.19 eV at most). VASP in our DFT code's place moved 9 solution energies by 0.01 eV on average (0.3% of their size, and 0.03 eV at most).", "host": {"name": "Ta₂N", "structure": "ε-Fe₂N type, a hexagonal metal with half its octahedral holes filled", "space_group": "P-31m (162)", "r²SCAN lattice constants, Å": [5.29, 5.29, 4.931], "r²SCAN bulk modulus, GPa": 298, "supercell": "108 sites, at least 11.67 Å from their images", "formation energy, eV per atom": {"r²SCAN": -1.03, "PBEsol": -1.06, "RPBE": -0.78, "optB86b-vdW": -1.03}, "r²SCAN mean Bader charges, e": {"Ta": 0.93, "N": -1.86}, "r²SCAN chemical potentials, in eV from the pure elements'": {"Ta-rich": {"Ta": 0.0, "N": -3.09}, "N-rich": {"Ta": -1.54, "N": 0.0}}}, "sites": {"on the Ta site": {"solution energy, eV": {"against pure Ta": {"r²SCAN": 2.52, "PBEsol": 2.59, "RPBE": 2.3, "optB86b-vdW": 2.49}, "Ta-rich": {"r²SCAN": 2.52, "PBEsol": 2.59, "RPBE": 2.3, "optB86b-vdW": 2.49}, "N-rich": {"r²SCAN": 0.97, "PBEsol": 1.0, "RPBE": 1.13, "optB86b-vdW": 0.94}}, "agreement": "r²SCAN, PBEsol, RPBE and optB86b-vdW put its value against pure Ta from 2.30 to 2.59 eV, a spread of 12% of r²SCAN's value.", "in r²SCAN": {"guest's nearest atoms' distances, Å": {"N": [2.27, 2.33, 2.34], "Ta": [2.7, 2.8, 2.8, 2.84, 2.84]}, "guest's Bader charge, e": -0.03, "guest's Bader volume, Å³": 12.7, "guest's moment, μB": 0.0, "relaxation volume, Å³": -1.6, "those distances in the perfect crystal, Å": {"N": [2.14, 2.16, 2.16]}, "guest's distance from the site, Å": 0.37, "largest move of a host atom, Å": 0.09, "strain energy of the fixed cell, eV": 0.0, "atoms around the guest (x y z from it, Å)": "N 2.06 0.00 0.97; N -0.67 -1.58 -1.59; N -0.67 1.58 -1.59; Ta -1.59 0.00 2.19; Ta 1.09 -1.51 2.09; Ta 1.09 1.51 2.09; Ta -2.37 -1.53 -0.32; Ta -2.37 1.53 -0.32; Ta 0.21 -3.03 -0.31; Ta 0.21 3.04 -0.31; Ta -1.55 0.00 -2.73; Ta 2.84 -1.50 -0.29; Ta 2.84 1.51 -0.29; Ta 1.05 -1.53 -2.81; Ta 1.05 1.53 -2.81; N -3.29 0.00 0.90"}}, "on the N site": {"solution energy, eV": {"against pure N": {"r²SCAN": 6.32, "PBEsol": 6.51, "RPBE": 5.62, "optB86b-vdW": 6.38}, "Ta-rich": {"r²SCAN": 3.23, "PBEsol": 3.34, "RPBE": 3.27, "optB86b-vdW": 3.29}, "N-rich": {"r²SCAN": 6.32, "PBEsol": 6.51, "RPBE": 5.62, "optB86b-vdW": 6.38}}, "agreement": "r²SCAN, PBEsol, RPBE and optB86b-vdW put its value against pure N from 5.62 to 6.51 eV, a spread of 14% of r²SCAN's value.", "in r²SCAN": {"guest's nearest atoms' distances, Å": {"Ta": [2.36, 2.36, 2.36, 2.36, 2.36, 2.36]}, "guest's Bader charge, e": -1.51, "guest's Bader volume, Å³": 15.0, "guest's moment, μB": 0.0, "relaxation volume, Å³": 12.9, "those distances in the perfect crystal, Å": {"Ta": [2.16, 2.16, 2.16, 2.16, 2.16, 2.16]}, "guest's distance from the site, Å": 0.0, "largest move of a host atom, Å": 0.24, "strain energy of the fixed cell, eV": 0.11, "atoms around the guest (x y z from it, Å)": "Ta -1.08 -1.59 -1.37; Ta 1.92 -0.13 -1.37; Ta -1.92 -0.13 1.37; Ta 1.08 -1.59 1.37; Ta -0.84 1.73 -1.37; Ta 0.84 1.73 1.37; N -2.70 -1.56 0.00; N 2.70 -1.56 0.00; N 0.00 3.12 0.00", "each Wyckoff site's energy over the lowest, with the quicker settings, eV": [["1a", 0.85], ["2d", 0.0]]}}, "added, as an interstitial": {"solution energy, eV": {"r²SCAN": 4.38, "PBEsol": 4.36, "RPBE": 4.39, "optB86b-vdW": 4.21}, "agreement": "r²SCAN, PBEsol, RPBE and optB86b-vdW put it from 4.21 to 4.39 eV, a spread of 4% of r²SCAN's value.", "in r²SCAN": {"form": "The guest lies off the sites, 2.16 Å from the nearest.", "guest's nearest atoms' distances, Å": {"Ta": [2.35, 2.35, 2.35, 2.36, 2.36, 2.36], "N": [2.55, 2.55, 3.05, 3.05, 3.05, 3.05, 3.05, 3.05]}, "guest's Bader charge, e": -0.99, "guest's Bader volume, Å³": 12.5, "guest's moment, μB": 0.0, "relaxation volume, Å³": 11.3, "atoms around the guest (x y z from it, Å)": "Ta -0.95 1.65 -1.39; Ta 0.95 1.65 1.39; Ta 1.90 0.00 -1.39; Ta -1.90 0.00 1.39; Ta -0.95 -1.65 -1.39; Ta 0.95 -1.65 1.39; N 0.00 0.00 2.55; N 0.00 0.00 -2.55; N -2.64 1.52 0.00; N 0.00 3.05 0.00; N 2.64 1.52 0.00; N -2.64 -1.53 0.00; N 2.64 -1.53 0.00; N 0.00 -3.05 0.00", "strain energy of the fixed cell, eV": 0.08}}}, "compared": {"Ta-rich": {"lowest of these sites": {"r²SCAN": "Ta site", "PBEsol": "Ta site", "RPBE": "Ta site", "optB86b-vdW": "Ta site"}, "each route's highest saddle over the guest on its lowest site, eV": {"as an interstitial": {"r²SCAN": 3.74, "PBEsol": 3.58, "RPBE": 3.81, "optB86b-vdW": 3.5}, "by Ta vacancies": {"r²SCAN": 5.71, "PBEsol": 5.92, "RPBE": 5.28, "optB86b-vdW": 5.73}}, "lowest of these routes": {"r²SCAN": "as an interstitial", "PBEsol": "as an interstitial", "RPBE": "as an interstitial", "optB86b-vdW": "as an interstitial"}}, "N-rich": {"lowest of these sites": {"r²SCAN": "Ta site", "PBEsol": "Ta site", "RPBE": "Ta site", "optB86b-vdW": "Ta site"}, "each route's highest saddle over the guest on its lowest site, eV": {"as an interstitial": {"r²SCAN": 5.28, "PBEsol": 5.17, "RPBE": 4.99, "optB86b-vdW": 5.05}, "by Ta vacancies": {"r²SCAN": 4.17, "PBEsol": 4.33, "RPBE": 4.1, "optB86b-vdW": 4.18}}, "lowest of these routes": {"r²SCAN": "by Ta vacancies", "PBEsol": "by Ta vacancies", "RPBE": "by Ta vacancies", "optB86b-vdW": "by Ta vacancies"}}}, "run_times": ["r²SCAN relaxation of the perfect supercell, in our DFT code (108 atoms): 62 s on 16 vCPUs (AMD EPYC).", "r²SCAN single points at the full cutoff, on the fine mesh with a search for lower electronic states, and on the coarse mesh, in our DFT code, 6 runs (108 to 109 atoms): 351 to 585 s each on 32 vCPUs (AMD EPYC).", "single points in PBEsol, RPBE, optB86b-vdW, in our DFT code, 4 runs (108 to 109 atoms): 112 to 409 s each on 8 vCPUs (AMD EPYC).", "relaxations of a reference crystal or molecule in each functional, in our DFT code, 8 runs (1 to 9 atoms): 5 to 60 s each on 8 vCPUs (AMD EPYC).", "a search for single sites' forms with the learned potential PET-OMat-S 1.0, which only proposes structures, 2 runs (108 atoms): 115 to 169 s each on 4 vCPUs (AMD EPYC).", "r²SCAN relaxations of one site, in our DFT code, 2 runs (108 atoms): 88 to 276 s each on 8 vCPUs (AMD EPYC).", "a search for forms and paths with the learned potential PET-OMat-S 1.0, which only proposes structures (109 atoms): 1,206 s on 8 vCPUs (AMD EPYC).", "a stretch of the search for the lowest path, which is many r²SCAN relaxations and elastic bands, in our DFT code (109 atoms): 3,370 s on 16 vCPUs (AMD EPYC).", "single points in HSE06, in our DFT code (109 atoms): 61 s on one H100."]}